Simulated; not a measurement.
{"formula": "BaAu4In2", "space_group": "I4/mmm", "property": "relaxed structure and formation energy", "method": {"name": "r²SCAN", "program": "dft", "known_error": "On alloys and other crystals with few anions or none in our tests, it missed measured formation enthalpies by 0.05 eV per atom and volumes by 1.5% on average. Its competing phases and elements may have used any of our builds. Put on one zero, their energies agreed within 0.13 meV per atom in nine of ten, but about one magnetic run in fifty ended in another state."}, "notes": ["A learned potential took the relaxation's first steps, and DFT finished it. No distortion of lower symmetry was looked for, except any that an order of spins or orbitals brings, so the crystal may be unstable against one.", "The values with spin–orbit coupling rest on a further run, with no atom moved. All the others leave it out.", "The hull is built from a list of measured and predicted phases of these elements, in the same method. Most of those were relaxed by a learned potential and then loosely by DFT, which in a few left the potential's cell as it was.", "In our tests the cohesive energies of 22 transition metals missed by 0.4 eV per atom on average, and a compound carries its elements' errors in proportion.", "The states at the Fermi level are averaged over about 0.1 eV.", "The formation energy is relative to bcc Ba, fcc Au and tetragonal In."], "structure": {"cell": {"a": 7.309, "c": 5.897}, "sites": [["Ba", "2a", 0, 0, 0], ["Au", "8h", 0.3085, 0.3085, 0], ["In", "4d", 0, 0.5, 0.25]], "relaxed_in": "r²SCAN", "before_relaxation": {"source": "a calculated one from the Alexandria database", "space_group": "I4/mmm", "cell": {"a": 7.403, "c": 5.968}, "sites": [["Ba", "2a", 0, 0, 0], ["Au", "8h", 0.3089, 0.3089, 0], ["In", "4d", 0, 0.5, 0.25]]}}, "values": {"formation_energy_eV_per_atom": -0.488, "energy_above_hull_meV_per_atom": 51, "cohesive_energy_eV_per_atom": 3.42, "band_gap_eV": 0.0, "states_at_fermi_level_per_eV_per_atom": 0.31, "unenhanced_sommerfeld_coefficient_mJ_per_K2_per_mol_of_atoms": 0.74, "density_g_per_cm3": 12.18, "volume_Å3_per_atom": 22.5, "magnetic_order": "none", "formation_energy_with_spin_orbit_eV_per_atom": -0.484, "band_gap_with_spin_orbit_eV": 0.0, "states_at_fermi_level_with_spin_orbit_per_eV_per_atom": 0.32, "dimensions_of_bonding": 3, "is_polar": false, "nearest_neighbours_Å": {"Au–Au": 2.8, "In–In": 2.95, "Ba–Au": 3.19}, "neighbours": {"Ba": "12 Au (4 at 3.19 and 8 at 3.55 Å)", "Au": "4 Au (2 at 2.80 and 2 at 3.19 Å), 4 In at 3.04 Å and 3 Ba (1 at 3.19 and 2 at 3.55 Å)", "In": "2 In at 2.95 Å and 8 Au at 3.04 Å"}, "shortest_distances_of_other_pairs_Å": {"Ba–In": 3.94}, "lowest_mixture_of_other_formulas": [{"formula": "BaAu5In2", "space_group": "Pnma", "share_of_atoms": 0.653, "formation_energy_eV_per_atom": -0.493, "structure_is_by_analogy": true}, {"formula": "BaAu3In3", "space_group": "Pmmn", "share_of_atoms": 0.286, "formation_energy_eV_per_atom": -0.584, "structure_is_by_analogy": true}, {"formula": "BaAu2", "space_group": "P6/mmm", "share_of_atoms": 0.061, "formation_energy_eV_per_atom": -0.816, "structure_is_from": "the Materials Project"}], "energy_above_that_mixture_meV_per_atom": 51}, "notes_on_the_results": {"notes": ["Another structure of this formula, one from Alexandria in space group I4/mcm, lies 4 meV per atom below the crystal, which counts as a tie, and its volume is about 4% larger.", "No lower state came from starting with parallel spins."]}, "run_times": {"relaxation_and_ground_state": ["The learned potential PET-MAD, first guess at the structure, which DFT may not use (7 atoms): 11 s on 4 vCPUs (AMD EPYC).", "r²SCAN single point, 5 runs (7 atoms): from 7 s (192 k-points, light settings) to 13 s (9×9×9 k-mesh) on 4 vCPUs, summing to 48 s.", "r²SCAN relaxation (7 atoms, 256 k-points, 5 steps): 14 s on 4 vCPUs (Intel Xeon).", "r²SCAN relaxation (7 atoms, 9×9×9 k-mesh, 4 steps): 10 s on 16 vCPUs (AMD EPYC).", "r²SCAN single point with band energies (7 atoms, 7×7×7 k-mesh, bands at 146 k-points): 21 s on 4 vCPUs (Intel Xeon).", "r²SCAN single point with density of states (7 atoms, 5×5×5 k-mesh, 10×10×10 k-mesh for the density of states): 15 s on 4 vCPUs (Intel Xeon).", "r²SCAN+SOC single point with density of states (7 atoms, 5×5×5 k-mesh, 10×10×10 k-mesh for the density of states): 17 s on 16 vCPUs (AMD EPYC).", "Together these used 14 vCPU-minutes."]}}